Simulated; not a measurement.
{"formula": "EuGa2Se4", "space_group": "Fddd", "property": "relaxed structure and ground state", "method": {"name": "BLYP", "program": "dft", "in_general": "The crystal is relaxed with density functional theory in a plane-wave PAW code, using BLYP, a GGA functional, with spin. DFT starts from a learned potential's guess (PET-MAD or PET-OMat) where that lies near the starting structure, and from the starting structure too where the guess goes far. A few collinear magnetic orders are tried wherever a moment survives, and the relaxation keeps the starting symmetry unless such an order lowers it. All this is at 0 K, for perfectly ordered crystals, without zero-point energy, spin–orbit coupling, a Hubbard U or long-range dispersion forces."}, "notes": ["Eu's 4f electrons are in the valence. Functionals often place such levels poorly, and we haven't tested BLYP on them."], "structure": {"origin_choice": 2, "cell": {"a": 13.216, "b": 22.104, "c": 22.415}, "sites": [["Eu", "8a", 0.125, 0.125, 0.125], ["Eu", "8b", 0.125, 0.125, 0.625], ["Eu", "16g", 0.125, 0.125, 0.3732], ["Ga", "32h", 0.0861, 0.3036, 0.2499], ["Ga", "32h", 0.123, 0.2631, 0.7504], ["Se", "32h", 0.0011, 0.25, 0.334], ["Se", "32h", 0.0011, 0.2502, 0.6664], ["Se", "32h", 0.0026, 0.3455, 0.499], ["Se", "32h", 0.0174, 0.079, 0.7511]], "relaxed_in": "BLYP", "starting_structure": "a measured one from the Crystallography Open Database", "before_relaxation": {"space_group": "Fddd", "origin_choice": 2, "cell": {"a": 12.736, "b": 21.336, "c": 21.579}, "sites": [["Eu", "8a", 0.125, 0.125, 0.125], ["Eu", "8b", 0.125, 0.125, 0.625], ["Eu", "16g", 0.125, 0.125, 0.3731], ["Ga", "32h", 0.0842, 0.3044, 0.2498], ["Ga", "32h", 0.1233, 0.2614, 0.7506], ["Se", "32h", 0.0012, 0.2502, 0.3352], ["Se", "32h", 0.0014, 0.2502, 0.665], ["Se", "32h", 0.0008, 0.3432, 0.4986], ["Se", "32h", 0.0148, 0.0813, 0.751]]}}, "values": {"volume_Å3_per_atom": 29.23, "density_g_per_cm3": 4.93, "formation_energy_eV_per_atom": -1.046, "band_gap_eV": 0.16, "least_direct_gap_eV": 0.16, "magnetic_order": "antiferromagnetic", "net_spin_moment_μB_per_formula_unit": 0.0, "largest_atomic_spin_moment_μB": 6.89}, "measured": ["Measured at an unlisted temperature: a = 12.736 Å, b = 21.336 Å and c = 21.579 Å (Revue de Chimie Minerale 18, 277, 1981; COD 1537039). The relaxed volume is 11.7% larger. In the measured cell, the relaxed fractional coordinates put every atom within 0.06 Å of its measured place."], "notes_on_the_results": {"notes": ["Relaxed EuGa₂Se₄: space group Fddd, 56 atoms in the primitive cell, 29.23 Å³ per atom, 4.93 g/cm³", "Neighbours: Eu1, Eu2 and Eu3 have 8 Se at 3.31 to 3.36 Å. Ga1 and Ga2 have 4 Se at 2.45 to 2.50 Å [GaSe₄, with angles of 97 to 124°]. Se1 and Se2 have 2 Ga at 2.49 to 2.50 Å (82 to 83° apart) and 2 Eu at 3.33 to 3.36 Å. Se3 and Se4 have 2 Ga at 2.45 to 2.50 Å (112° apart) and 2 Eu at 3.31 to 3.32 Å. The shortest Ga–Ga distance is 3.29 Å.", "Formation energy: −1.046 eV per atom, from bcc Eu (space group Im-3m, antiferromagnetic in BLYP), α-Ga (space group Cmce) and trigonal Se (space group P3_121).", "Magnetism: undecided, since the lowest states are too close to rank with confidence. One has a net moment of 1.7 μB per formula unit, and the results here are for another, which is antiferromagnetic, with no net moment. Spins are opposed in all of the Eu1–Eu3 pairs at 5.56 Å and in all of the Eu2–Eu3 pairs at 5.64 Å. The spins form alternating (001) layers, 5.6 Å apart. The pairs that Se bridges at over 140° are Eu–Se–Eu at 6.44 Å (147 to 149°), all parallel. The moments within atomic spheres, whose radii are about 0.4 of each atom's shortest bond and so grow with it, are Eu1 ±6.89, Eu2 ±6.89, Eu3 ±6.89 μB.", "This is the lowest state found from 46 collinear starts. On the structure relaxed from parallel spins, rougher runs with fewer k-points give the states these energies in meV per Eu, by the share of pairs that are opposed: this order (all of Eu1–Eu3 at 5.56 Å, all of Eu2–Eu3 at 5.64 Å, none of Eu1–Eu3 at 6.44 Å, none of Eu2–Eu3 at 6.44 Å and none of Eu1–Eu2 at 6.61 Å), −0.4; all of Eu1–Eu3 at 5.56 Å, all of Eu2–Eu3 at 5.64 Å, half of Eu1–Eu3 at 6.44 Å, half of Eu2–Eu3 at 6.44 Å and all of Eu1–Eu2 at 6.61 Å, −0.4; all of Eu1–Eu3 at 5.56 Å, all of Eu2–Eu3 at 5.64 Å, half of Eu1–Eu3 at 6.44 Å, half of Eu2–Eu3 at 6.44 Å and none of Eu1–Eu2 at 6.61 Å, −0.3; all of Eu1–Eu3 at 5.56 Å, all of Eu2–Eu3 at 5.64 Å, all of Eu1–Eu3 at 6.44 Å, all of Eu2–Eu3 at 6.44 Å and none of Eu1–Eu2 at 6.61 Å, −0.2; parallel, 0. With the full k-points, and relaxed only where that promised a gain, this state lies 0.3 meV per Eu below parallel spins. Relaxing this order promised next to no gain, so its structure is the one to which the parallel start relaxed. The list leaves out further states, from −0.3 up.", "Band gap (BLYP): 0.16 eV, direct, at Γ. The valence bands are as high at the zone-boundary point k = (0, 1, 1), to within 0.01 eV. Here k is in the reciprocal axes of the conventional cell."]}, "run_times": {"this_calculation": ["The learned potential PET-OMat, first guess at the structure, which DFT may not use (56 atoms): 11 s on 4 vCPUs (AMD EPYC).", "BLYP single point, 52 runs (spin-polarised): from 22 s (56 atoms, 2×2×2 k-mesh, light settings) to 3.5 min (56 atoms, 3×3×3 k-mesh) on 16 vCPUs, summing to 49 min.", "BLYP relaxation (56 atoms, 3×3×3 k-mesh, spin-polarised, 6 steps): 4.6 min on 16 vCPUs (Intel Xeon).", "BLYP single point with band energies, 2 runs (56 atoms, 3×3×3 k-mesh, spin-polarised): 3.5 min (bands at 20 k-points) and 9.1 min (bands at 39 k-points) on 16 vCPUs.", "Together these used 18 vCPU-hours."]}}